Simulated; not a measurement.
{"formula": "Ni3IrGa2", "space_group": "P2/m", "property": "orbital make-up of the electronic states", "method": {"name": "r²SCAN, with Löwdin's projections of the states", "program": "our DFT code", "known_error": "In our tests on 61 crystals, our DFT code and VASP agreed within 0.05 eV on a centre and 1 point on a share nine times in ten, but another choice of orbitals often changes a share by 10 to 60% of itself, and typically moves a centre by 0.1 eV, or by 0.3 for an early metal's d and 0.7 for a metal's p."}, "notes": ["Our DFT code projects the states on free atoms' orbitals, made orthogonal by Löwdin's method, and our own script averages over energy, so counts and shares are approximate.", "A shell's centre is the mean energy of the middle 80% of its filled states, over all its element's atoms, and its marks are the means around their 10% and 90% points. Its count includes its share of the bonds, so a formally empty shell has one too.", "Energies are from the Fermi level, and states are counted down to −12 eV, or −17 for Ga 4s and Ga 4p. A shell may have gaps between its marks, so its centre is a mean and needn't be a level. Weight in a distant band can pull a mark far out, and the centre too.", "Densities of states are of both spins, and are converged to about 5%, except beside narrow peaks and in dips. Those at the Fermi level are averaged over about 0.1 eV, so beside a steep edge they take in its tail.", "The rest of the states lies in shells that aren't named, such as most elements' outer s, or in no orbital, as between the atoms. Most metals' empty p shells aren't projected on, so their neighbours' counts and shares take in part of that weight.", "These states are calculated without spin–orbit coupling, which would split Ir 5d."], "caution": "The crystal's structure or ground state is in some doubt; see the notes after the results.", "values": {"filled_shells": {"Ni 3d": {"electrons_per_atom": 8.9, "centre_eV": -2.09, "lower_mark_eV": -4.0, "upper_mark_eV": -0.8}, "Ir 5d": {"electrons_per_atom": 8.0, "centre_eV": -3.38, "lower_mark_eV": -5.8, "upper_mark_eV": -0.7}, "Ga 4s": {"electrons_per_atom": 1.1, "centre_eV": -7.82, "lower_mark_eV": -10.7, "upper_mark_eV": -3.4}, "Ga 4p": {"electrons_per_atom": 2.4, "centre_eV": -4.76, "lower_mark_eV": -8.8, "upper_mark_eV": -1.7}}, "states_at_the_fermi_level_per_eV_per_atom": 0.65, "mean_states_per_eV_per_atom_in_ranges_from_the_fermi_level": {"−1.5 to 0 eV": 1.2, "−0.3 to 0 eV": 0.77, "0 to 0.3 eV": 0.67, "0 to 1.5 eV": 0.47}, "shares_at_the_fermi_level_percent": {"Ni 3d": 57, "Ir 5d": 25, "Ga 4p": 10, "Ga 4s": 3, "the rest": 5}, "states_at_the_fermi_level_per_eV_per_atom_of_its_element": {"Ni 3d": 0.74, "Ir 5d": 0.96, "Ga 4s": 0.056, "Ga 4p": 0.2}}, "structure": {"cell": {"a": 4.354, "b": 2.693, "c": 6.303, "beta": 99.48}, "sites": [["Ni", "1a", 0, 0, 0], ["Ni", "2m", 0.2597, 0, 0.6532], ["Ir", "1e", 0.5, 0.5, 0], ["Ga", "2n", 0.2215, 0.5, 0.3242]], "relaxed_in": "r²SCAN", "starting_structure": "a calculated one from the Alexandria database"}, "ground_state": {"method": "r²SCAN", "program": "our DFT code", "energy_above_hull_meV_per_atom": 71, "magnetic_order": "ferromagnetic", "kind_of_order_is_decided_in_this_method": false}, "notes_on_the_results": {"notes": ["Within 1.5 eV of the Fermi level the density of states, per eV and atom and averaged over about 0.1 eV, is highest (2.33) at the lower end of that range. Within 1.5 eV of the Fermi level it is lowest (0.33) at +1.45 eV.", "The remaining notes are on the crystal's structure and ground state.", "The magnetic order is undecided, since the lowest states are too close to rank with confidence. DFT often gives a metal weak moments that the real one lacks, so this one's may not be real.", "Spin–orbit coupling takes the ground state's largest spin moment from 0.20 to 0.13 μB."]}, "run_times": {"this_property": ["Our DFT code, r²SCAN single point with density of states (6 atoms, 624 k-points, 3,960-point k-mesh for the density of states, spin-polarised): 70 s on 16 vCPUs (AMD EPYC)."]}}